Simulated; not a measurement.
{"formula": "NpBr3·6H2O", "space_group": "P2/c", "property": "electric field gradients and quadrupole couplings", "method": {"name": "r²SCAN+rVV10", "program": "dft", "known_error": "In our tests on 74 crystals, none a known magnet or with a U, 83 quadrupole couplings lay typically 10% from the measured ones, but small ones can be far off, and in four salts with nearly degenerate d orbitals Fe's Mössbauer splittings were mostly 1.6 to 3 times too large."}, "notes": ["The gradients are for atoms at rest. Vzz is the tensor's principal value of largest size. A coupling is the size of eQVzz/h, for the isotope's tabulated quadrupole moment Q (Stone, IAEA, INDC(NDS)-0833, 2021). A site's number counts its element's sites in the structure's order.", "Spin–orbit coupling is left out, which can move the gradients at and beside Np. In our tests it moved some heavy elements' by next to nothing, and Bi's in Bi₂Se₃ by over half.", "The gradients are those of the magnetic state, whose order, uneven filling of the orbitals or slight distortion can give a site a gradient or an asymmetry that the structure's symmetry forbids. Where it makes a site's atoms differ, the largest is given. An NQR line leaves out the hyperfine field of that order, which would split it.", "Our tests had no ²H. Where water or a CH₃, NH₃ or NH₄ group turns, a measured coupling is an average, and can be far smaller.", "The remaining notes are on the crystal's structure and ground state.", "A partly filled 5f shell has several states in r²SCAN, and a calculation can end in one that is up to 0.1 eV per atom above the lowest, with another gap and another ranking of the magnetic orders.", "The ground state's moments on neptunium are the spins alone, without the orbital moments that spin–orbit coupling brings. The real moments on neptunium, and their order, may be quite different, or they may vanish.", "r²SCAN puts the filled 5f levels of neptunium too high and the empty ones too low, so the real gap may be much wider than r²SCAN's, as it was by 1.5 to 2 eV in our tests of three dioxides.", "With spin–orbit coupling a gap in r²SCAN+rVV10 is usually too narrow, so it needn't be nearer the real one than the gap without.", "r²SCAN+rVV10 can choose the wrong magnetic order, or give one to a crystal that really has none."], "caution": "Some of these results are doubtful; see the notes after them.", "values": {"sites": {"Np": {"Vzz_1e21_V_per_m2": null}, "O1": {"Vzz_1e21_V_per_m2": -14.2, "asymmetry": 0.71, "isotope": "17O", "quadrupole_coupling_size_MHz": 8.77, "highest_NQR_line_MHz": 2.43}, "O2": {"Vzz_1e21_V_per_m2": -14.4, "asymmetry": 0.72, "isotope": "17O", "quadrupole_coupling_size_MHz": 8.94, "highest_NQR_line_MHz": 2.48}, "O3": {"Vzz_1e21_V_per_m2": -14.6, "asymmetry": 0.7, "isotope": "17O", "quadrupole_coupling_size_MHz": 9.04, "highest_NQR_line_MHz": 2.51}, "H1": {"Vzz_1e21_V_per_m2": 3.6, "asymmetry": 0.13, "isotope": "2H", "quadrupole_coupling_size_MHz": 0.248, "highest_NQR_line_MHz": 0.195}, "H2": {"Vzz_1e21_V_per_m2": 3.69, "asymmetry": 0.13, "isotope": "2H", "quadrupole_coupling_size_MHz": 0.255, "highest_NQR_line_MHz": 0.199}, "H3": {"Vzz_1e21_V_per_m2": 3.56, "asymmetry": 0.14, "isotope": "2H", "quadrupole_coupling_size_MHz": 0.246, "highest_NQR_line_MHz": 0.193}, "H4": {"Vzz_1e21_V_per_m2": 3.81, "asymmetry": 0.12, "isotope": "2H", "quadrupole_coupling_size_MHz": 0.263, "highest_NQR_line_MHz": 0.205}, "H5": {"Vzz_1e21_V_per_m2": 3.74, "asymmetry": 0.13, "isotope": "2H", "quadrupole_coupling_size_MHz": 0.258, "highest_NQR_line_MHz": 0.202}, "H6": {"Vzz_1e21_V_per_m2": 3.74, "asymmetry": 0.12, "isotope": "2H", "quadrupole_coupling_size_MHz": 0.258, "highest_NQR_line_MHz": 0.202}, "Br1": {"Vzz_1e21_V_per_m2": -1.34, "asymmetry": 0.77, "Vzz_axis": "along b", "isotope": "79Br", "quadrupole_coupling_size_MHz": 9.99, "highest_NQR_line_MHz": 5.46}, "Br2": {"Vzz_1e21_V_per_m2": 4.65, "asymmetry": 0.16, "Vzz_axis": "at 57° to the line to its nearest atom, an H", "isotope": "79Br", "quadrupole_coupling_size_MHz": 34.7, "highest_NQR_line_MHz": 17.4}}}, "structure": {"cell": {"a": 8.144, "b": 6.73, "c": 12.485, "beta": 126.85}, "sites": [["Np", "2e", 0, 0.1586, 0.25], ["O", "4g", 0.0564, 0.4278, 0.1427], ["O", "4g", 0.2763, 0.067, 0.2292], ["O", "4g", 0.3247, 0.3224, 0.4334], ["H", "4g", 0.0291, 0.4525, 0.8891], ["H", "4g", 0.1942, 0.475, 0.179], ["H", "4g", 0.2617, 0.1016, 0.1476], ["H", "4g", 0.3405, 0.0638, 0.7542], ["H", "4g", 0.362, 0.3487, 0.5224], ["H", "4g", 0.4511, 0.2729, 0.4504], ["Br", "2f", 0.5, 0.6343, 0.25], ["Br", "4g", 0.2147, 0.1665, 0.9524]], "relaxed_in": "r²SCAN+rVV10", "starting_structure": "a guess, made by putting other elements into another crystal's structure, and relaxing or resizing it with learned potentials"}, "ground_state": {"method": "r²SCAN+rVV10", "program": "dft", "energy_above_hull_meV_per_atom": 0, "magnetic_order": "antiferromagnetic", "kind_of_order_is_decided_in_this_method": false}, "notes_on_the_results": {"notes": ["In 10²¹ V/m², Vzz comes out as +25.0 (asymmetry 0.96) at Np. That isn't given as a value, since the f shell may be partly filled, and this calculation can't be relied on for which of its orbitals are filled.", "By Löwdin's projections, Br1's p orbital along the axis of Vzz holds 1.88 electrons, and the two across it 1.86 each on average; Br2's p orbital along the axis of Vzz holds 1.79 electrons, and the two across it 1.86 each on average. These counts move charge from anions to cations, so they compare only between sites with like neighbours, and to about 0.03 electron. In our tests an imbalance of under 0.2 electron followed the gradient poorly.", "Where the asymmetry is near 1, Vzz's sign and axis say little.", "The remaining notes are on the crystal's structure and ground state.", "The magnetic order is undecided, since the orders that were compared may have ended in different structures or states.", "Against the structure on which the magnetic orders were first compared, the lowest one's relaxation shifts atoms by up to 0.09 Å.", "The ground state's band edges weren't searched for again with spin–orbit coupling, so its gap with that may be too wide."]}, "run_times": {"this_property": ["r²SCAN+rVV10 single point with electric field gradients, with its SCF unconverged (88 atoms, 36 k-points, spin-polarised): 22 min on 16 vCPUs (Intel Xeon).", "r²SCAN+rVV10 single point with electric field gradients (88 atoms, 36 k-points, spin-polarised): 27 min on 32 vCPUs (Intel Xeon).", "r²SCAN+rVV10 single point, with its SCF unconverged (88 atoms, 36 k-points, spin-polarised): 25 min on 16 vCPUs (Intel Xeon).", "r²SCAN+rVV10 single point (88 atoms, 36 k-points, spin-polarised): 22 min on 32 vCPUs (Intel Xeon).", "Together these used 39 vCPU-hours."]}}